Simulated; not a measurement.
{"series": "CH3CH(CH2)OH*, on the clean faces of conductors", "what_changes": "the face", "about": "These values are gathered from the members' own records, and the series may have further members that aren't given here. A pair of members is compared in the methods that have both. The methods disagree on it if two put it in opposite orders, each by more than any stated margin, and it's otherwise too close to tell if one is within that margin. Signs are counted likewise. A percentage is null where the mean size is within the margin. Agreement between methods doesn't show that they're right.", "quantities": [{"quantity": "the energy of 3 CH4(g) + H2O(g) → CH3CH(CH2)OH* + 3.5 H2(g), in eV", "methods_and_checks": ["Plane-wave PAW DFT. rev-vdW-DF2 made the structures and vibrations, from starts that learned potentials proposed, and r²SCAN+rVV10, optB88-vdW and RPBE are single points on those structures. optB88-vdW is close kin to rev-vdW-DF2, so their agreement shows little, and RPBE has no dispersion, so it binds large fragments too weakly. A star marks what is adsorbed. Each fragment is alone in its cell on a clean face, where a film that grows is crowded and rough. Energies are electronic, with no zero-point energy unless they say so. Against 9 binding energies of H, O and small molecules on Ru, Rh and Ir, derived from measurements, the mean absolute error was 0.33 eV (29% of the mean size) in rev-vdW-DF2, 0.49 (43%) in r²SCAN+rVV10, 0.33 (29%) in optB88-vdW and 0.29 (25%) in RPBE. In rev-vdW-DF2, all of them were too strong. RPBE's error is mostly that of NH₃ and two alkanes, which it binds too weakly or not at all. In rev-vdW-DF2, 7 differences between them of over 0.2 eV (0.61 on average) were 25% off, and 100% had the right sign. So rev-vdW-DF2 missed our pass mark (0.2 eV and 25%, with differences under 50% off and 85% right in sign). Trends between faces are barely tested. No measured case had a halogen, a precursor or a large ligand, or was on Mo or a compound."], "members": [{"member": "Co(0001)", "rev-vdW-DF2": 2.09, "r²SCAN+rVV10": 2.19, "optB88-vdW": 2.07, "RPBE": 3.61}, {"member": "Cu(111)", "rev-vdW-DF2": 2.62, "r²SCAN+rVV10": 2.66, "optB88-vdW": 2.53, "RPBE": 3.93}, {"member": "Ir(111)", "rev-vdW-DF2": 1.56, "r²SCAN+rVV10": 1.57, "optB88-vdW": 1.53, "RPBE": 3.07}, {"member": "Mo(110)", "rev-vdW-DF2": 1.29, "r²SCAN+rVV10": 1.35, "optB88-vdW": 1.27, "RPBE": 2.88}, {"member": "Ni(111)", "rev-vdW-DF2": 2.1, "r²SCAN+rVV10": 2.19, "optB88-vdW": 2.02, "RPBE": 3.52}, {"member": "Pt(111)", "rev-vdW-DF2": 1.75, "r²SCAN+rVV10": 1.75, "optB88-vdW": 1.7, "RPBE": 3.21}, {"member": "Rh(111)", "rev-vdW-DF2": 1.83, "r²SCAN+rVV10": 1.88, "optB88-vdW": 1.77, "RPBE": 3.29}, {"member": "Ru(0001)", "rev-vdW-DF2": 1.6, "r²SCAN+rVV10": 1.63, "optB88-vdW": 1.62, "RPBE": 3.16}, {"member": "W(110)", "rev-vdW-DF2": 1.26, "r²SCAN+rVV10": 1.3, "optB88-vdW": 1.26, "RPBE": 2.72}], "agreement": {"margin": 0.05, "all methods but RPBE": {"on_each_member's_sign": {"agree": 9, "disagree": 0}, "on_each_pair's_order": {"agree": 33, "disagree": 0, "too_close_to_tell": 3}}, "all methods": {"on_each_member's_sign": {"agree": 9, "disagree": 0}, "on_each_pair's_order": {"agree": 32, "disagree": 0, "too_close_to_tell": 4}}, "r²SCAN+rVV10 against rev-vdW-DF2": {"on_each_member's_sign": {"agree": 9, "disagree": 0}, "on_each_pair's_order": {"agree": 33, "disagree": 0, "too_close_to_tell": 3}, "mean_difference": 0.0467, "mean_absolute_difference_as_percent_of_the_mean_size": 2.6, "mean_absolute_difference_in_changes_between_members_as_percent_of_their_mean_size": 7.8}, "optB88-vdW against rev-vdW-DF2": {"on_each_member's_sign": {"agree": 9, "disagree": 0}, "on_each_pair's_order": {"agree": 33, "disagree": 0, "too_close_to_tell": 3}, "mean_difference": -0.0367, "mean_absolute_difference_as_percent_of_the_mean_size": 2.3, "mean_absolute_difference_in_changes_between_members_as_percent_of_their_mean_size": 8.6}, "RPBE against rev-vdW-DF2": {"on_each_member's_sign": {"agree": 9, "disagree": 0}, "on_each_pair's_order": {"agree": 32, "disagree": 0, "too_close_to_tell": 4}, "mean_difference": 1.48, "mean_absolute_difference_as_percent_of_the_mean_size": 82.5, "mean_absolute_difference_in_changes_between_members_as_percent_of_their_mean_size": 18.7}}}]}